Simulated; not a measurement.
{"formula": "TaNbMn", "space_group": "I4mm", "property": "orbital make-up of the electronic states", "method": {"name": "r²SCAN, with Löwdin's projections of the states", "program": "our DFT code", "known_error": "In our tests on 61 crystals, our DFT code and VASP agreed within 0.05 eV on a centre and 1 point on a share nine times in ten, but another choice of orbitals often changes a share by 10 to 60% of itself, and typically moves a centre by 0.1 eV, or by 0.3 for an early metal's d and 0.7 for a metal's p."}, "notes": ["Our DFT code projects the states on free atoms' orbitals, made orthogonal by Löwdin's method, and our own script averages over energy, so counts and shares are approximate.", "A shell's centre is the mean energy of the middle 80% of its filled states, over all its element's atoms, and its marks are the means around their 10% and 90% points. Its count includes its share of the bonds, so a formally empty shell has one too.", "Energies are from the Fermi level, and states are counted down to −12 eV, or −17 for Ta 5d and Nb 4d. A shell may have gaps between its marks, so its centre is a mean and needn't be a level. Weight in a distant band can pull a mark far out, and the centre too.", "Densities of states are of both spins, and are converged to about 5%, except beside narrow peaks and in dips. Those at the Fermi level are averaged over about 0.1 eV, so beside a steep edge they take in its tail.", "The rest of the states lies in shells that aren't named, such as most elements' outer s, or in no orbital, as between the atoms. Most metals' empty p shells aren't projected on, so their neighbours' counts and shares take in part of that weight.", "These states are calculated without spin–orbit coupling, which would split Ta 5d."], "values": {"filled_shells": {"Ta 5d": {"electrons_per_atom": 3.9, "centre_eV": -2.45, "lower_mark_eV": -4.2, "upper_mark_eV": -0.8}, "Nb 4d": {"electrons_per_atom": 4.3, "centre_eV": -2.42, "lower_mark_eV": -4.2, "upper_mark_eV": -0.8}, "Mn 3d": {"electrons_per_atom": 5.9, "centre_eV": -1.87, "lower_mark_eV": -3.5, "upper_mark_eV": -0.8}}, "states_at_the_fermi_level_per_eV_per_atom": 0.39, "mean_states_per_eV_per_atom_in_ranges_from_the_fermi_level": {"−1.5 to 0 eV": 1.07, "−0.3 to 0 eV": 0.45, "0 to 0.3 eV": 0.39, "0 to 1.5 eV": 1.13}, "shares_at_the_fermi_level_percent": {"Nb 4d": 29, "Mn 3d": 28, "Ta 5d": 23, "the rest": 20}, "states_at_the_fermi_level_per_eV_per_atom_of_its_element": {"Ta 5d": 0.27, "Nb 4d": 0.34, "Mn 3d": 0.33}}, "structure": {"cell": {"a": 3.097, "c": 9.726}, "sites": [["Ta", "2a", 0, 0, 0], ["Nb", "2a", 0, 0, 0.31], ["Mn", "2a", 0, 0, 0.6541]], "relaxed_in": "r²SCAN", "starting_structure": "a calculated one from the Alexandria database"}, "ground_state": {"method": "r²SCAN", "program": "our DFT code", "energy_above_hull_meV_per_atom": 83, "magnetic_order": "none"}, "notes_on_the_results": {"notes": ["Within 1.5 eV of the Fermi level the density of states, per eV and atom and averaged over about 0.1 eV, is highest (2.41) at +1.40 eV. Within 1.5 eV of the Fermi level it is lowest (0.38) at +0.10 eV."]}, "run_times": {"this_property": ["Our DFT code, r²SCAN single point with density of states (3 atoms, 12×12×12 k-mesh, 22×22×22 k-mesh for the density of states): 43 s on 4 vCPUs (Intel Xeon)."]}}